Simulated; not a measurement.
{"material": "Sc₃Si₅ on GaP(001)", "family": "semiconductors under one contact", "design": {"semiconductor": "GaP", "face": "(001)", "contact": "Sc3Si5"}, "name": "Sc₃Si₅ on GaP(001)", "semiconductor": "GaP", "semiconductor_face": "(001)", "contact": "Sc3Si5", "contact_structure": "AlB₂ type with ordered vacancies", "contact_space_group": "P-62m", "spin": "none, so any magnetic order is left out", "terminating_element": null, "segregated_element": null, "method": "Periodic cells of alternating semiconductor and contact, each with two interfaces and its own orientation of the contact, which takes the strain. The learned potential PET-MAD chose each cell's endings and arrangement. Our DFT code then relaxed all but the semiconductor's middle in r²SCAN (PAW, 480 eV). A barrier joins r²SCAN's Fermi level to the bulk's HSE06 band edges through the electrostatic potential in that middle, with spin–orbit coupling in the valence edge. It and the interface energy are means of the cell's two interfaces. The interface energy is against the bulk semiconductor and the strained contact, whose strain energy is the learned potential's, at the chemical potentials given, which are in the middle of any range that is left free, and against the pure element for any added atoms. That with no reservoir has each cell at the potentials that favour it least, of those that the two crystals allow. A relaxation has settled once its forces are under 0.12 eV/Å and the next step promises under 0.03 eV, or once they are under 0.35 eV/Å and two steps have gained under 0.03 eV.", "check_against_measurements": {"summary": "The calculated electron barriers were compared with 84 published values, for cleanly laid metals and a few silicides on 16 semiconductors, and their difference between two semiconductors under one contact was 0.42 eV off (root mean square), or 0.38 eV without two partly finished cases. Diamond, SiC, GaN and ZnO were then set aside, as their barriers had been 0.6 to 1.2 eV off in separate checks of changing the contact, and on the other eleven it was 0.30 eV off, against 0.58 eV for predicting none, with barriers that were 0.16 eV too low on average, and nearly 0.4 eV on ZnS, ZnTe and CdTe. The difference between two contacts on one III–V crystal was worse than predicting none, and so was that between two nitrides or other such compounds on Si or Ge. On Ge, counting a later comparison, six of the seven contacts that were calculated under 0.35 eV measure 0.49 to 0.60. The ordered alloys, InAs, GaSb, AlSb, AlP, BP, BAs, BeTe, CdSe, the polar faces of CdS, compound contacts on any of these but Si and Ge, hole barriers, interface energies and the effect of changing the face are unchecked.", "properties": {"electron barrier": {"bar": "missed, with an error in a change of 0.42 eV, against a bar of 0.40 and 1.50 for predicting no change, once two partly finished cases are counted", "least_change_taken_as_resolved": "0.45 eV"}}, "failed": {"a barrier's change between two contacts on one III–V crystal": "an error in a change of 0.22 eV, against a bar of 0.40 and 0.17 for predicting no change", "a barrier's change between two nitrides or other such compounds on Si or Ge": "an error in a change of 0.36 eV, against a bar of 0.40 and 0.26 for predicting no change"}}, "notes": ["every interface is clean and at 0 K; the search lets the outer 3 to 4 Å of each crystal mix, which for a reactive metal can take up most or all of the contact, as that may be only 11 Å thick", "the search is short and can miss the lowest arrangement, and the barriers have no image lowering or band bending", "the k-mesh is shifted to leave out the zone's centre, so states at a band's very edge aren't sampled; a negative barrier means that the Fermi level lies in the band, and its size is rough", "VASP supplied the band edges' small steps from the k-mesh to the true extrema, and the spin–orbit shift"], "caution": "Some of these results are doubtful; see the notes after them.", "electron_barrier_eV": 0.95, "hole_barrier_eV": 1.29, "hse06_band_gap_eV": 2.23, "interface_energy_J_per_m2": 0.1, "interface_energy_with_no_reservoir_J_per_m2": 0.99, "values_are": "means over the cells", "cells_without_a_result": 0, "barrier_standard_error_eV": 0.22, "barrier_standard_error_is": "from the difference between a cell's two interfaces", "chemical_potentials_against_the_elements_eV": {"Ga": -0.53, "P": -0.53, "Sc": -0.86, "Si": -0.51}, "cells": [{"contact_face": "(11-20)", "contact_strains_percent": [5.9, -0.8], "area_angstrom2": 89.1, "formula": "Ga48P54Sc32Si40", "electron_barrier_eV": 1.24, "hole_barrier_eV": 0.99, "interface_energy_J_per_m2": 0.04, "rough_electron_barriers_at_the_semiconductors_upper_and_lower_faces_from_the_field_in_its_middle_eV": [1.83, 0.66], "depth_of_the_deepest_atom_whose_bonding_differs_from_the_bulks_angstrom": 4.2, "k_mesh": [4, 2, 1], "largest_force_eV_per_angstrom": 0.107, "relaxation_settled": true, "thickest_mixed_layer_angstrom": 1.7, "contact_atoms": 72, "contact_atoms_over_3.6_angstrom_from_the_semiconductors": 45, "structure_from_the_learned_potential": {"lattice_angstrom": [[0.0, 7.707, 0.0], [-11.561, 0.0, 0.0], [-5.556, -1.897, 38.162]], "species": ["Sc", "Sc", "Sc", "Sc", "Si", "Si", "Si", "Si", "Si", "Si", "Si", "Si", "Si", "Si", "Sc", "Sc", "Sc", "Sc", "Sc", "Sc", "P", "P", "P", "P", "P", "P", "Sc", "Ga", "Ga", "Sc", "Ga", "Ga", "Ga", "Ga", "P", "P", "P", "P", "P", "P", "Ga", "Ga", "Ga", "Ga", "Ga", "Ga", "P", "P", "P", "P", "P", "P", "Ga", "Ga", "Ga", "Ga", "Ga", "Ga", "P", "P", "P", "P", "P", "P", "Ga", "Ga", "Ga", "Ga", "Ga", "Ga", "P", "P", "P", "P", "P", "P", "Ga", "Ga", "Ga", "Ga", "Ga", "Ga", "P", "P", "P", "P", "P", "P", "Ga", "Ga", "Ga", "Ga", "Ga", "Ga", "P", "P", "P", "P", "P", "P", "Ga", "Ga", "Ga", "Ga", "Ga", "Ga", "P", "P", "P", "P", "P", "P", "Ga", "Ga", "Ga", "Ga", "Ga", "Ga", "P", "P", "P", "P", "P", "P", "Sc", "Sc", "Sc", "Sc", "Sc", "Sc", "Si", "Si", "Si", "Si", "Si", "Si", "Si", "Si", "Si", "Si", "Sc", "Sc", "Sc", "Sc", "Sc", "Sc", "Si", "Si", "Si", "Si", "Si", "Si", "Si", "Si", "Si", "Si", "Sc", "Sc", "Sc", "Sc", "Sc", "Sc", "Si", "Si", "Si", "Si", "Si", "Si", "Si", "Si", "Si", "Si", "Sc", "Sc"], "cartesian_positions_angstrom": [[-5.853, 3.82, -15.362], [-5.853, 7.675, -15.363], [-1.835, 3.821, -15.329], [-1.832, 7.676, -15.329], [-3.841, 5.753, -14.8], [-3.841, 1.893, -14.797], [-7.894, 1.897, -14.169], [-7.895, 5.747, -14.171], [-11.36, 1.903, -14.129], [-11.358, 5.748, -14.129], [-5.688, 5.75, -13.219], [-5.688, 1.889, -13.213], [-2.012, 5.752, -13.201], [-2.013, 1.895, -13.2], [-3.856, 3.826, -12.49], [-3.858, 7.672, -12.449], [-7.392, 3.825, -12.287], [-7.418, 7.67, -12.276], [-0.262, 7.68, -12.169], [-0.296, 3.828, -12.148], [-3.756, 1.817, -10.55], [-3.788, 5.833, -10.516], [-7.811, 1.817, -10.458], [-7.775, 5.826, -10.426], [-11.522, 5.769, -10.404], [-11.521, 1.895, -10.408], [-3.937, 3.812, -9.121], [-5.757, 1.587, -9.237], [-5.754, 6.05, -9.136], [-7.636, 3.81, -9.006], [-1.825, 1.77, -9.051], [-1.835, 5.888, -9.051], [-9.723, 5.893, -8.982], [-9.735, 1.768, -8.978], [-1.89, 3.836, -7.602], [-9.682, 3.836, -7.549], [-5.765, 3.918, -7.387], [-5.778, 0.014, -7.518], [-1.912, -0.02, -7.535], [-9.65, -0.021, -7.484], [-7.78, 3.856, -6.027], [-7.714, 0.001, -6.155], [-3.76, 3.856, -6.049], [-3.832, 0.001, -6.163], [-0.023, 3.852, -6.094], [-0.016, -0.002, -6.139], [-7.708, 5.781, -4.769], [-7.708, 1.927, -4.769], [-3.854, 5.781, -4.769], [-3.854, 1.927, -4.769], [0.0, 5.781, -4.769], [0.0, 1.927, -4.769], [-5.781, 1.927, -3.406], [-5.781, 5.781, -3.406], [-1.927, 1.927, -3.406], [-1.927, 5.781, -3.406], [-9.634, 1.927, -3.406], [-9.634, 5.781, -3.406], [-5.781, 3.854, -2.044], [-5.781, 0.0, -2.044], [-1.927, 3.854, -2.044], [-1.927, 0.0, -2.044], [-9.634, 3.854, -2.044], [-9.634, 0.0, -2.044], [-3.854, 0.0, -0.681], [-3.854, 3.854, -0.681], [0.0, 0.0, -0.681], [0.0, 3.854, -0.681], [-7.708, 0.0, -0.681], [-7.708, 3.854, -0.681], [-3.854, 1.927, 0.681], [-3.854, 5.781, 0.681], [0.0, 1.927, 0.681], [0.0, 5.781, 0.681], [-7.708, 1.927, 0.681], [-7.708, 5.781, 0.681], [-1.927, 5.781, 2.044], [-1.927, 1.927, 2.044], [-9.634, 5.781, 2.044], [-9.634, 1.927, 2.044], [-5.781, 5.781, 2.044], [-5.781, 1.927, 2.044], [-1.927, 0.0, 3.406], [-1.927, 3.854, 3.406], [-9.634, 0.0, 3.406], [-9.634, 3.854, 3.406], [-5.781, 0.0, 3.406], [-5.781, 3.854, 3.406], [0.0, 3.854, 4.769], [0.0, 0.0, 4.769], [-7.708, 3.854, 4.769], [-7.708, 0.0, 4.769], [-3.854, 3.854, 4.769], [-3.854, 0.0, 4.769], [-0.016, 5.78, 6.105], [0.011, 1.926, 6.134], [-7.712, 5.78, 6.124], [-7.713, 1.926, 6.117], [-3.83, 5.78, 6.114], [-3.868, 1.926, 6.148], [-9.672, 5.78, 7.47], [-5.75, 5.783, 7.463], [-1.919, 1.927, 7.51], [-9.609, 1.927, 7.517], [-1.914, 5.78, 7.516], [-5.824, 1.929, 7.525], [-9.647, 3.866, 8.855], [-1.913, 3.852, 8.862], [-1.913, 7.706, 8.862], [-5.799, 7.688, 8.856], [-5.798, 3.877, 8.854], [-9.648, 7.694, 8.854], [-7.73, 4.53, 10.069], [-7.73, 7.042, 10.071], [-3.858, 7.703, 10.215], [0.009, 3.852, 10.269], [-3.858, 3.859, 10.215], [-11.552, 7.699, 10.268], [-3.895, 1.927, 11.547], [-3.894, 5.781, 11.56], [-11.417, 1.921, 11.628], [-11.425, 5.776, 11.636], [-7.427, 3.823, 12.417], [-7.425, 7.736, 12.416], [-9.364, 1.925, 13.228], [-9.357, 5.777, 13.217], [-1.906, 1.929, 13.252], [-1.902, 5.783, 13.261], [-5.77, 5.779, 13.375], [-5.752, 1.926, 13.377], [-3.712, 3.855, 14.205], [-3.711, 7.705, 14.205], [-7.978, 3.867, 14.693], [-10.674, 7.702, 14.799], [-7.979, 7.69, 14.694], [-10.674, 3.857, 14.8], [-1.609, 3.853, 15.327], [-1.608, 7.71, 15.326], [-5.653, 7.704, 15.503], [-5.65, 3.853, 15.507], [-3.645, 1.924, 16.401], [-3.643, 5.779, 16.402], [-11.518, 5.779, 16.557], [-11.512, 1.925, 16.553], [-7.382, 5.779, 16.592], [-7.39, 1.924, 16.579], [-9.443, 7.704, 17.059], [-9.444, 3.854, 17.06], [-5.129, 7.704, 17.824], [-5.122, 3.85, 17.827], [-2.092, 7.706, 17.722], [-2.094, 3.85, 17.723], [-11.369, 7.706, 18.567], [-11.369, 3.851, 18.569], [-7.463, 7.708, 18.588], [-7.46, 3.849, 18.587], [-9.406, 5.778, 19.443], [-9.407, 1.925, 19.445], [-5.679, 5.779, 19.72], [-5.678, 1.926, 19.719], [-1.606, 5.779, 19.676], [-1.606, 1.925, 19.678], [-3.634, 7.708, 20.221], [-3.635, 3.854, 20.227], [-10.896, 7.704, 20.888], [-10.889, 3.851, 20.89], [-7.912, 7.706, 20.918], [-7.916, 3.851, 20.918], [-5.551, 7.706, 21.709], [-5.554, 3.851, 21.71], [-1.698, 7.704, 21.671], [-1.695, 3.853, 21.67], [-3.621, 5.78, 22.709], [-3.618, 1.927, 22.704]]}, "structure_relaxed_in_r2scan": {"lattice_angstrom": [[0.0, 7.707, 0.0], [-11.561, 0.0, 0.0], [-5.661, -1.846, 38.195]], "species": ["Sc", "Sc", "Sc", "Sc", "Si", "Si", "Si", "Si", "Si", "Si", "Si", "Si", "Si", "Si", "Sc", "Sc", "Sc", "Sc", "Sc", "Sc", "P", "P", "P", "P", "P", "P", "Sc", "Ga", "Ga", "Sc", "Ga", "Ga", "Ga", "Ga", "P", "P", "P", "P", "P", "P", "Ga", "Ga", "Ga", "Ga", "Ga", "Ga", "P", "P", "P", "P", "P", "P", "Ga", "Ga", "Ga", "Ga", "Ga", "Ga", "P", "P", "P", "P", "P", "P", "Ga", "Ga", "Ga", "Ga", "Ga", "Ga", "P", "P", "P", "P", "P", "P", "Ga", "Ga", "Ga", "Ga", "Ga", "Ga", "P", "P", "P", "P", "P", "P", "Ga", "Ga", "Ga", "Ga", "Ga", "Ga", "P", "P", "P", "P", "P", "P", "Ga", "Ga", "Ga", "Ga", "Ga", "Ga", "P", "P", "P", "P", "P", "P", "Ga", "Ga", "Ga", "Ga", "Ga", "Ga", "P", "P", "P", "P", "P", "P", "Sc", "Sc", "Sc", "Sc", "Sc", "Sc", "Si", "Si", "Si", "Si", "Si", "Si", "Si", "Si", "Si", "Si", "Sc", "Sc", "Sc", "Sc", "Sc", "Sc", "Si", "Si", "Si", "Si", "Si", "Si", "Si", "Si", "Si", "Si", "Sc", "Sc", "Sc", "Sc", "Sc", "Sc", "Si", "Si", "Si", "Si", "Si", "Si", "Si", "Si", "Si", "Si", "Sc", "Sc"], "cartesian_positions_angstrom": [[-5.856, 3.776, -15.366], [-5.857, 7.63, -15.338], [-1.736, 3.773, -15.315], [-1.743, 7.63, -15.298], [-3.794, 5.698, -14.813], [-3.796, 1.847, -14.769], [-7.914, 1.837, -14.15], [-7.884, 5.694, -14.185], [-11.278, 1.849, -14.094], [-11.312, 5.703, -14.097], [-5.651, 5.696, -13.285], [-5.673, 1.851, -13.271], [-2.015, 5.694, -13.182], [-1.992, 1.852, -13.195], [-3.868, 3.796, -12.45], [-3.892, 7.59, -12.407], [-7.373, 3.814, -12.278], [-7.382, 7.55, -12.235], [-0.279, 7.648, -12.13], [-0.286, 3.756, -12.133], [-3.381, 1.735, -10.67], [-3.86, 5.743, -10.377], [-8.271, 1.774, -10.766], [-7.685, 5.689, -10.321], [-11.534, 5.705, -10.374], [-11.559, 1.854, -10.344], [-4.095, 3.563, -9.136], [-5.778, 1.749, -10.746], [-5.755, 6.172, -8.939], [-7.475, 3.481, -9.076], [-1.774, 1.707, -8.906], [-1.88, 5.786, -9.03], [-9.678, 5.77, -8.989], [-9.798, 1.69, -8.911], [-1.937, 3.783, -7.59], [-9.624, 3.765, -7.575], [-5.777, 4.204, -7.353], [-5.792, 0.395, -7.644], [-1.945, -0.118, -7.485], [-9.618, -0.121, -7.474], [-7.74, 3.863, -6.05], [-7.608, 0.004, -6.196], [-3.809, 3.861, -6.059], [-3.956, 0.01, -6.203], [-0.007, 3.839, -6.125], [-0.006, -0.022, -6.144], [-7.708, 5.781, -4.769], [-7.708, 1.927, -4.769], [-3.854, 5.781, -4.769], [-3.854, 1.927, -4.769], [0.0, 5.781, -4.769], [0.0, 1.927, -4.769], [-5.781, 1.927, -3.406], [-5.781, 5.781, -3.406], [-1.927, 1.927, -3.406], [-1.927, 5.781, -3.406], [-9.634, 1.927, -3.406], [-9.634, 5.781, -3.406], [-5.781, 3.854, -2.044], [-5.781, 0.0, -2.044], [-1.927, 3.854, -2.044], [-1.927, 0.0, -2.044], [-9.634, 3.854, -2.044], [-9.634, 0.0, -2.044], [-3.854, 0.0, -0.681], [-3.854, 3.854, -0.681], [0.0, 0.0, -0.681], [0.0, 3.854, -0.681], [-7.708, 0.0, -0.681], [-7.708, 3.854, -0.681], [-3.854, 1.927, 0.681], [-3.854, 5.781, 0.681], [0.0, 1.927, 0.681], [0.0, 5.781, 0.681], [-7.708, 1.927, 0.681], [-7.708, 5.781, 0.681], [-1.927, 5.781, 2.044], [-1.927, 1.927, 2.044], [-9.634, 5.781, 2.044], [-9.634, 1.927, 2.044], [-5.781, 5.781, 2.044], [-5.781, 1.927, 2.044], [-1.927, 0.0, 3.406], [-1.927, 3.854, 3.406], [-9.634, 0.0, 3.406], [-9.634, 3.854, 3.406], [-5.781, 0.0, 3.406], [-5.781, 3.854, 3.406], [0.0, 3.854, 4.769], [0.0, 0.0, 4.769], [-7.708, 3.854, 4.769], [-7.708, 0.0, 4.769], [-3.854, 3.854, 4.769], [-3.854, 0.0, 4.769], [-0.014, 5.78, 6.11], [0.014, 1.927, 6.136], [-7.702, 5.78, 6.128], [-7.702, 1.927, 6.12], [-3.824, 5.78, 6.113], [-3.859, 1.927, 6.143], [-9.664, 5.78, 7.475], [-5.737, 5.78, 7.472], [-1.918, 1.927, 7.511], [-9.603, 1.927, 7.514], [-1.914, 5.78, 7.519], [-5.805, 1.927, 7.522], [-9.641, 3.858, 8.858], [-1.917, 3.853, 8.869], [-1.916, 7.708, 8.868], [-5.77, 7.695, 8.862], [-5.771, 3.865, 8.862], [-9.64, 7.702, 8.857], [-7.712, 4.536, 10.041], [-7.711, 7.024, 10.04], [-3.844, 7.7, 10.25], [0.006, 3.857, 10.263], [-3.844, 3.861, 10.25], [-11.554, 7.703, 10.262], [-3.866, 1.927, 11.596], [-3.871, 5.781, 11.611], [-11.426, 1.926, 11.613], [-11.434, 5.78, 11.62], [-7.538, 3.826, 12.407], [-7.541, 7.735, 12.406], [-9.404, 1.926, 13.238], [-9.404, 5.782, 13.236], [-1.849, 1.929, 13.298], [-1.848, 5.78, 13.31], [-5.803, 5.782, 13.382], [-5.805, 1.925, 13.351], [-3.715, 3.854, 14.171], [-3.715, 7.712, 14.17], [-7.958, 3.867, 14.692], [-10.979, 7.704, 14.605], [-7.955, 7.695, 14.692], [-10.986, 3.857, 14.598], [-1.691, 3.852, 15.402], [-1.686, 7.707, 15.396], [-5.662, 7.709, 15.475], [-5.663, 3.849, 15.475], [-3.661, 1.926, 16.408], [-3.659, 5.78, 16.407], [-11.557, 5.779, 16.572], [-11.556, 1.929, 16.569], [-7.402, 5.781, 16.586], [-7.414, 1.925, 16.578], [-9.482, 7.705, 17.053], [-9.482, 3.855, 17.063], [-5.271, 7.708, 17.806], [-5.272, 3.853, 17.805], [-2.094, 7.708, 17.769], [-2.104, 3.854, 17.779], [-11.38, 7.705, 18.579], [-11.387, 3.853, 18.583], [-7.566, 7.708, 18.601], [-7.567, 3.852, 18.599], [-9.46, 5.779, 19.504], [-9.463, 1.928, 19.509], [-5.766, 5.779, 19.748], [-5.764, 1.926, 19.748], [-1.61, 5.784, 19.726], [-1.609, 1.922, 19.728], [-3.682, 7.704, 20.266], [-3.69, 3.854, 20.252], [-10.99, 7.704, 20.918], [-10.974, 3.858, 20.926], [-7.914, 7.706, 20.948], [-7.917, 3.858, 20.949], [-5.587, 7.703, 21.766], [-5.597, 3.854, 21.766], [-1.753, 7.704, 21.724], [-1.751, 3.856, 21.697], [-3.67, 5.777, 22.709], [-3.676, 1.924, 22.693]]}}, {"contact_face": "(11-20)", "contact_strains_percent": [5.9, -0.8], "area_angstrom2": 89.1, "formula": "Ga45P48Sc34Si40", "electron_barrier_eV": 0.52, "hole_barrier_eV": 1.71, "interface_energy_J_per_m2": 0.21, "rough_electron_barriers_at_the_semiconductors_upper_and_lower_faces_from_the_field_in_its_middle_eV": [0.82, 0.22], "depth_of_the_deepest_atom_whose_bonding_differs_from_the_bulks_angstrom": 4.0, "k_mesh": [4, 2, 1], "largest_force_eV_per_angstrom": 0.104, "relaxation_settled": true, "thickest_mixed_layer_angstrom": 1.5, "contact_atoms": 74, "contact_atoms_over_3.6_angstrom_from_the_semiconductors": 52, "structure_from_the_learned_potential": {"lattice_angstrom": [[7.707, 0.0, 0.0], [0.0, 11.561, 0.0], [1.934, -3.69, 36.306]], "species": ["Sc", "Sc", "Sc", "Sc", "Si", "Si", "Si", "Si", "Si", "Si", "Si", "Si", "Si", "Si", "Sc", "Sc", "Sc", "Sc", "Sc", "Sc", "P", "P", "P", "P", "P", "P", "Ga", "Ga", "Sc", "Sc", "Ga", "Ga", "Ga", "Ga", "P", "P", "P", "P", "P", "P", "Ga", "Ga", "Ga", "Ga", "Ga", "Ga", "P", "P", "P", "P", "P", "P", "Ga", "Ga", "Ga", "Ga", "Ga", "Ga", "P", "P", "P", "P", "P", "P", "Ga", "Ga", "Ga", "Ga", "Ga", "Ga", "P", "P", "P", "P", "P", "P", "Ga", "Ga", "Ga", "Ga", "Ga", "Ga", "P", "P", "P", "P", "P", "P", "Ga", "Ga", "Ga", "Ga", "Ga", "Ga", "P", "P", "P", "P", "P", "P", "Ga", "Ga", "Ga", "Ga", "Ga", "Ga", "P", "P", "P", "P", "P", "P", "Sc", "Sc", "Ga", "Ga", "Ga", "Sc", "Sc", "Sc", "Sc", "Sc", "Sc", "Si", "Si", "Si", "Si", "Si", "Si", "Si", "Si", "Si", "Si", "Sc", "Sc", "Sc", "Sc", "Sc", "Sc", "Si", "Si", "Si", "Si", "Si", "Si", "Si", "Si", "Si", "Si", "Sc", "Sc", "Sc", "Sc", "Sc", "Sc", "Si", "Si", "Si", "Si", "Si", "Si", "Si", "Si", "Si", "Si", "Sc", "Sc"], "cartesian_positions_angstrom": [[3.848, 2.007, -15.346], [-0.015, 9.532, -15.346], [-0.016, 2.007, -15.336], [3.849, 9.533, -15.336], [5.771, 11.552, -14.889], [1.918, 11.553, -14.839], [5.756, 7.457, -14.135], [1.901, 4.087, -14.137], [1.93, 7.462, -14.141], [5.784, 4.09, -14.136], [1.919, 1.848, -13.236], [5.767, 1.838, -13.251], [5.773, 9.708, -13.247], [1.914, 9.696, -13.234], [-0.009, 0.008, -12.426], [3.844, 11.538, -12.425], [3.848, 3.629, -12.332], [-0.012, 7.918, -12.329], [3.845, 7.9, -12.215], [-0.015, 3.644, -12.216], [3.85, 5.748, -10.559], [7.706, 5.801, -10.558], [0.002, 1.82, -10.403], [3.857, 9.735, -10.402], [3.855, 1.748, -10.407], [0.0, 9.805, -10.406], [1.927, 5.774, -9.101], [5.778, 5.78, -9.102], [3.856, 3.758, -9.028], [7.71, 7.791, -9.029], [5.692, 9.833, -9.029], [5.875, 1.722, -9.032], [2.022, 9.832, -9.03], [1.837, 1.724, -9.033], [1.998, 7.723, -7.562], [5.851, 3.834, -7.561], [1.859, 3.831, -7.563], [5.713, 7.727, -7.565], [5.78, -0.001, -7.468], [1.926, 11.56, -7.469], [3.852, 0.009, -6.138], [3.853, 3.856, -6.081], [3.855, 7.711, -6.081], [-0.001, -0.007, -6.139], [0.0, 3.851, -6.08], [-0.001, 7.707, -6.082], [3.854, 1.927, -4.769], [3.854, 5.781, -4.769], [3.854, 9.634, -4.769], [0.0, 1.927, -4.769], [0.0, 5.781, -4.769], [0.0, 9.634, -4.769], [5.781, 9.634, -3.406], [5.781, 1.927, -3.406], [5.781, 5.781, -3.406], [1.927, 9.634, -3.406], [1.927, 1.927, -3.406], [1.927, 5.781, -3.406], [5.781, 0.0, -2.044], [5.781, 3.854, -2.044], [5.781, 7.708, -2.044], [1.927, 0.0, -2.044], [1.927, 3.854, -2.044], [1.927, 7.708, -2.044], [0.0, 7.708, -0.681], [0.0, 0.0, -0.681], [0.0, 3.854, -0.681], [3.854, 7.708, -0.681], [3.854, 0.0, -0.681], [3.854, 3.854, -0.681], [0.0, 9.634, 0.681], [0.0, 1.927, 0.681], [0.0, 5.781, 0.681], [3.854, 9.634, 0.681], [3.854, 1.927, 0.681], [3.854, 5.781, 0.681], [1.927, 5.781, 2.044], [1.927, 9.634, 2.044], [1.927, 1.927, 2.044], [5.781, 5.781, 2.044], [5.781, 9.634, 2.044], [5.781, 1.927, 2.044], [1.927, 7.708, 3.406], [1.927, 0.0, 3.406], [1.927, 3.854, 3.406], [5.781, 7.708, 3.406], [5.781, 0.0, 3.406], [5.781, 3.854, 3.406], [3.854, 3.854, 4.769], [3.854, 7.708, 4.769], [3.854, 0.0, 4.769], [7.708, 3.854, 4.769], [7.708, 7.708, 4.769], [7.708, 0.0, 4.769], [3.853, 5.806, 6.144], [3.85, 9.624, 6.145], [3.858, 1.922, 6.109], [7.707, 5.786, 6.178], [7.705, 9.629, 6.164], [7.709, 1.912, 6.114], [1.896, 1.937, 7.445], [5.823, 1.944, 7.454], [1.902, 9.565, 7.505], [5.8, 9.567, 7.504], [1.947, 5.83, 7.539], [5.761, 5.832, 7.539], [2.082, 3.868, 8.893], [5.612, 3.874, 8.899], [2.061, 11.544, 8.931], [5.641, 11.545, 8.934], [1.876, 7.701, 9.077], [5.833, 7.703, 9.078], [3.848, 1.956, 9.548], [3.854, 9.624, 9.638], [7.703, 3.152, 9.663], [7.705, 0.727, 9.762], [3.856, 6.654, 10.066], [1.976, 4.113, 11.596], [5.722, 4.116, 11.598], [1.952, 0.055, 11.676], [5.749, 0.054, 11.678], [5.818, 7.878, 11.772], [1.885, 7.881, 11.774], [7.707, 2.101, 12.019], [3.851, 2.084, 12.201], [3.853, 9.684, 12.355], [7.705, 5.991, 12.329], [7.704, 9.733, 12.391], [3.85, 6.099, 12.541], [3.847, 3.997, 13.648], [7.701, 3.99, 13.589], [3.849, 0.154, 13.653], [7.703, 0.187, 13.633], [1.908, 2.085, 14.566], [5.791, 2.084, 14.568], [5.777, 9.887, 14.653], [1.922, 9.889, 14.65], [5.797, 5.834, 14.639], [1.902, 5.833, 14.639], [7.708, 7.855, 13.96], [3.85, 7.848, 15.263], [7.704, 0.463, 15.943], [3.851, 0.596, 15.975], [7.706, 3.7, 15.914], [3.851, 3.521, 15.993], [7.705, 9.662, 16.613], [3.848, 9.792, 16.696], [7.703, 6.053, 16.616], [3.849, 5.904, 16.696], [5.76, 7.86, 17.662], [1.942, 7.855, 17.664], [5.794, 4.153, 17.83], [1.904, 4.154, 17.834], [5.788, -0.008, 17.839], [1.912, -0.006, 17.834], [7.704, 2.075, 18.265], [3.851, 2.079, 18.374], [7.702, 6.244, 18.992], [3.854, 6.351, 19.048], [7.708, 9.466, 18.994], [3.849, 9.356, 19.054], [7.696, 3.946, 19.832], [3.854, 4.006, 19.824], [7.708, 0.206, 19.83], [3.842, 0.149, 19.828], [5.762, 2.065, 20.802], [1.937, 2.094, 20.802]]}, "structure_relaxed_in_r2scan": {"lattice_angstrom": [[7.707, 0.0, 0.0], [0.0, 11.561, 0.0], [1.93, -3.715, 36.328]], "species": ["Sc", "Sc", "Sc", "Sc", "Si", "Si", "Si", "Si", "Si", "Si", "Si", "Si", "Si", "Si", "Sc", "Sc", "Sc", "Sc", "Sc", "Sc", "P", "P", "P", "P", "P", "P", "Ga", "Ga", "Sc", "Sc", "Ga", "Ga", "Ga", "Ga", "P", "P", "P", "P", "P", "P", "Ga", "Ga", "Ga", "Ga", "Ga", "Ga", "P", "P", "P", "P", "P", "P", "Ga", "Ga", "Ga", "Ga", "Ga", "Ga", "P", "P", "P", "P", "P", "P", "Ga", "Ga", "Ga", "Ga", "Ga", "Ga", "P", "P", "P", "P", "P", "P", "Ga", "Ga", "Ga", "Ga", "Ga", "Ga", "P", "P", "P", "P", "P", "P", "Ga", "Ga", "Ga", "Ga", "Ga", "Ga", "P", "P", "P", "P", "P", "P", "Ga", "Ga", "Ga", "Ga", "Ga", "Ga", "P", "P", "P", "P", "P", "P", "Sc", "Sc", "Ga", "Ga", "Ga", "Sc", "Sc", "Sc", "Sc", "Sc", "Sc", "Si", "Si", "Si", "Si", "Si", "Si", "Si", "Si", "Si", "Si", "Sc", "Sc", "Sc", "Sc", "Sc", "Sc", "Si", "Si", "Si", "Si", "Si", "Si", "Si", "Si", "Si", "Si", "Sc", "Sc", "Sc", "Sc", "Sc", "Sc", "Si", "Si", "Si", "Si", "Si", "Si", "Si", "Si", "Si", "Si", "Sc", "Sc"], "cartesian_positions_angstrom": [[3.855, 2.067, -15.328], [-0.012, 9.485, -15.333], [-0.013, 2.072, -15.322], [3.854, 9.481, -15.326], [5.774, 11.557, -14.818], [1.921, 11.557, -14.855], [5.772, 7.473, -14.13], [1.918, 4.054, -14.139], [1.923, 7.502, -14.145], [5.777, 4.079, -14.133], [1.928, 1.809, -13.241], [5.768, 1.823, -13.227], [5.782, 9.735, -13.228], [1.914, 9.745, -13.241], [-0.007, 0.023, -12.414], [3.849, 11.53, -12.414], [3.849, 3.571, -12.298], [-0.002, 7.982, -12.3], [3.843, 7.991, -12.224], [-0.007, 3.562, -12.22], [3.85, 5.802, -10.632], [7.704, 5.755, -10.633], [-0.004, 1.798, -10.358], [3.851, 9.754, -10.359], [3.849, 1.721, -10.36], [-0.001, 9.832, -10.361], [1.923, 5.777, -9.23], [5.778, 5.777, -9.232], [3.847, 3.795, -9.087], [7.709, 7.76, -9.085], [5.696, 9.822, -9.015], [5.859, 1.735, -9.014], [2.009, 9.824, -9.012], [1.839, 1.732, -9.012], [1.96, 7.713, -7.567], [5.811, 3.849, -7.57], [1.89, 3.845, -7.568], [5.746, 7.709, -7.57], [5.779, -0.002, -7.453], [1.925, 11.56, -7.45], [3.853, 0.007, -6.134], [3.851, 3.851, -6.105], [3.853, 7.704, -6.132], [-0.002, -0.008, -6.134], [-0.003, 3.857, -6.133], [-0.0, 7.71, -6.105], [3.854, 1.927, -4.769], [3.854, 5.781, -4.769], [3.854, 9.634, -4.769], [0.0, 1.927, -4.769], [0.0, 5.781, -4.769], [0.0, 9.634, -4.769], [5.781, 9.634, -3.406], [5.781, 1.927, -3.406], [5.781, 5.781, -3.406], [1.927, 9.634, -3.406], [1.927, 1.927, -3.406], [1.927, 5.781, -3.406], [5.781, 0.0, -2.044], [5.781, 3.854, -2.044], [5.781, 7.708, -2.044], [1.927, 0.0, -2.044], [1.927, 3.854, -2.044], [1.927, 7.708, -2.044], [0.0, 7.708, -0.681], [0.0, 0.0, -0.681], [0.0, 3.854, -0.681], [3.854, 7.708, -0.681], [3.854, 0.0, -0.681], [3.854, 3.854, -0.681], [0.0, 9.634, 0.681], [0.0, 1.927, 0.681], [0.0, 5.781, 0.681], [3.854, 9.634, 0.681], [3.854, 1.927, 0.681], [3.854, 5.781, 0.681], [1.927, 5.781, 2.044], [1.927, 9.634, 2.044], [1.927, 1.927, 2.044], [5.781, 5.781, 2.044], [5.781, 9.634, 2.044], [5.781, 1.927, 2.044], [1.927, 7.708, 3.406], [1.927, 0.0, 3.406], [1.927, 3.854, 3.406], [5.781, 7.708, 3.406], [5.781, 0.0, 3.406], [5.781, 3.854, 3.406], [3.854, 3.854, 4.769], [3.854, 7.708, 4.769], [3.854, 0.0, 4.769], [7.708, 3.854, 4.769], [7.708, 7.708, 4.769], [7.708, 0.0, 4.769], [3.853, 5.801, 6.124], [3.852, 9.629, 6.147], [3.853, 1.924, 6.116], [7.707, 5.792, 6.159], [7.706, 9.633, 6.142], [7.706, 1.916, 6.089], [1.873, 1.934, 7.454], [5.832, 1.934, 7.456], [1.881, 9.569, 7.521], [5.823, 9.569, 7.52], [1.945, 5.86, 7.538], [5.761, 5.861, 7.538], [2.092, 3.893, 8.872], [5.61, 3.895, 8.872], [2.058, 11.559, 8.955], [5.644, 11.558, 8.954], [1.903, 7.685, 9.088], [5.802, 7.685, 9.088], [3.852, 1.972, 9.511], [3.852, 9.573, 9.561], [7.704, 3.203, 9.657], [7.705, 0.772, 9.785], [3.853, 6.399, 10.081], [1.993, 4.116, 11.587], [5.709, 4.116, 11.586], [1.961, 0.064, 11.672], [5.741, 0.064, 11.672], [5.809, 7.876, 11.749], [1.892, 7.874, 11.748], [7.705, 2.095, 12.077], [3.85, 2.086, 12.152], [3.851, 9.704, 12.307], [7.704, 5.963, 12.317], [7.705, 9.748, 12.347], [3.851, 6.133, 12.642], [3.851, 4.001, 13.626], [7.704, 3.996, 13.586], [3.85, 0.147, 13.621], [7.705, 0.167, 13.624], [1.892, 2.082, 14.51], [5.81, 2.079, 14.508], [5.771, 9.873, 14.641], [1.929, 9.873, 14.644], [5.785, 5.827, 14.653], [1.916, 5.828, 14.65], [7.704, 7.854, 13.918], [3.851, 7.836, 15.304], [7.704, 0.372, 15.925], [3.85, 0.541, 15.954], [7.703, 3.751, 15.903], [3.851, 3.554, 15.977], [7.704, 9.556, 16.577], [3.849, 9.785, 16.708], [7.704, 6.124, 16.588], [3.851, 5.887, 16.708], [5.727, 7.843, 17.681], [1.974, 7.839, 17.682], [5.789, 4.17, 17.84], [1.911, 4.17, 17.837], [5.784, -0.057, 17.836], [1.916, -0.054, 17.839], [7.704, 2.059, 18.395], [3.851, 2.06, 18.365], [7.703, 6.214, 18.988], [3.853, 6.28, 19.058], [7.706, 9.476, 18.98], [3.848, 9.406, 19.064], [7.704, 3.967, 19.863], [3.85, 3.977, 19.841], [7.704, 0.156, 19.86], [3.85, 0.143, 19.849], [5.77, 2.058, 20.787], [1.93, 2.06, 20.787]]}}, {"contact_face": "(11-20)", "contact_strains_percent": [-0.1, -6.5], "area_angstrom2": 118.8, "formula": "Ga72P78Sc47Si60", "electron_barrier_eV": 1.07, "hole_barrier_eV": 1.16, "interface_energy_J_per_m2": 0.05, "k_mesh": [4, 4, 1], "largest_force_eV_per_angstrom": 0.086, "relaxation_settled": true, "thickest_mixed_layer_angstrom": 2.3, "contact_atoms": 107, "contact_atoms_over_3.6_angstrom_from_the_semiconductors": 68, "structure_from_the_learned_potential": {"lattice_angstrom": [[7.707, 7.707, 0.0], [-7.707, 7.707, 0.0], [-0.011, 6.092, 40.64]], "species": ["Sc", "Sc", "Sc", "Sc", "Sc", "Sc", "Si", "Si", "Si", "Si", "Si", "Si", "Si", "Si", "Si", "Si", "Si", "Si", "Si", "Si", "Si", "Sc", "Sc", "Sc", "Sc", "Sc", "Sc", "Sc", "Sc", "Sc", "P", "P", "P", "P", "P", "P", "P", "P", "Ga", "Ga", "Ga", "Sc", "Ga", "Ga", "Ga", "Ga", "Ga", "P", "P", "P", "P", "P", "P", "P", "P", "Ga", "Ga", "Ga", "Ga", "Ga", "Ga", "Ga", "Ga", "P", "P", "P", "P", "P", "P", "P", "P", "Ga", "Ga", "Ga", "Ga", "Ga", "Ga", "Ga", "Ga", "P", "P", "P", "P", "P", "P", "P", "P", "Ga", "Ga", "Ga", "Ga", "Ga", "Ga", "Ga", "Ga", "P", "P", "P", "P", "P", "P", "P", "P", "Ga", "Ga", "Ga", "Ga", "Ga", "Ga", "Ga", "Ga", "P", "P", "P", "P", "P", "P", "P", "P", "Ga", "Ga", "Ga", "Ga", "Ga", "Ga", "Ga", "Ga", "P", "P", "P", "P", "P", "P", "P", "P", "Ga", "Ga", "Ga", "Ga", "Ga", "Ga", "Ga", "Ga", "P", "P", "P", "P", "P", "P", "P", "P", "Ga", "Ga", "Ga", "Ga", "Ga", "Ga", "Ga", "Ga", "P", "P", "P", "P", "P", "P", "P", "P", "Ga", "Ga", "Ga", "Ga", "Ga", "Ga", "Ga", "Ga", "Sc", "P", "P", "P", "P", "P", "P", "Sc", "Sc", "Sc", "Sc", "Sc", "Sc", "Sc", "Sc", "Sc", "Si", "Si", "Si", "Si", "Si", "Si", "Si", "Si", "Si", "Si", "Si", "Si", "Si", "Si", "Si", "Sc", "Sc", "Sc", "Sc", "Sc", "Sc", "Sc", "Sc", "Sc", "Si", "Si", "Si", "Si", "Si", "Si", "Si", "Si", "Si", "Si", "Si", "Si", "Si", "Si", "Si", "Sc", "Sc", "Sc", "Sc", "Sc", "Sc", "Sc", "Sc", "Sc", "Si", "Si", "Si", "Si", "Si", "Si", "Si", "Si", "Si", "Si", "Si", "Si", "Si", "Si", "Si", "Sc", "Sc", "Sc"], "cartesian_positions_angstrom": [[3.206, 8.527, -17.776], [-4.373, 6.11, -17.774], [0.609, 11.079, -17.769], [0.752, 0.959, -17.751], [5.727, 5.95, -17.701], [-1.792, 3.539, -17.704], [0.688, 13.722, -17.182], [3.274, 11.203, -17.155], [5.839, 8.608, -17.096], [0.91, 3.633, -16.586], [-4.184, 8.861, -16.581], [-1.692, 6.266, -16.576], [0.427, 8.3, -16.568], [2.94, 5.758, -16.497], [-2.194, 10.853, -16.505], [1.958, 9.853, -15.763], [-0.578, 12.384, -15.684], [4.47, 7.33, -15.675], [-5.712, 7.307, -15.67], [-0.566, 2.132, -15.535], [-3.217, 4.806, -15.54], [4.55, 9.918, -14.657], [-0.557, 4.734, -14.575], [7.118, 7.259, -14.546], [2.021, 2.148, -14.532], [1.958, 12.462, -14.495], [-3.133, 7.489, -14.476], [4.58, 4.827, -14.45], [-0.554, 9.873, -14.446], [1.979, 7.321, -14.333], [-3.147, 10.074, -13.836], [-0.577, 7.261, -13.628], [2.068, 9.922, -13.591], [-0.603, 12.478, -13.451], [4.665, 7.427, -13.444], [-5.742, 7.325, -13.366], [1.757, 4.378, -13.143], [-2.081, 3.659, -12.684], [-3.862, 7.876, -11.79], [7.516, 7.646, -11.79], [3.651, 3.726, -11.779], [-1.941, 5.98, -11.768], [0.642, 7.667, -11.577], [0.053, 3.761, -11.523], [0.804, 11.714, -11.537], [3.228, 7.632, -11.473], [3.451, 11.624, -11.452], [0.063, 9.674, -10.404], [3.886, 5.68, -10.315], [-3.974, 9.645, -10.266], [0.055, 1.827, -10.246], [3.784, 9.6, -10.246], [0.071, 13.545, -10.217], [0.036, 5.763, -10.124], [-3.879, 5.896, -10.103], [-1.917, 9.672, -9.01], [5.775, 9.609, -8.938], [-1.902, 13.475, -8.914], [1.891, 9.628, -8.854], [1.9, 1.907, -8.801], [2.047, 5.728, -8.808], [1.881, 13.54, -8.745], [-1.934, 5.802, -8.706], [-1.92, 11.548, -7.554], [5.775, 7.7, -7.537], [-1.909, 7.794, -7.513], [-1.932, 3.807, -7.499], [1.923, 7.692, -7.505], [1.916, 11.551, -7.486], [1.925, 3.831, -7.458], [-5.776, 7.732, -7.415], [7.676, 7.711, -6.117], [-0.011, 3.852, -6.114], [-3.862, 3.848, -6.123], [-3.826, 7.721, -6.109], [-3.828, 11.554, -6.131], [3.86, 7.711, -6.138], [0.011, 7.711, -6.125], [-0.015, 11.56, -6.133], [0.0, 1.927, -4.769], [0.0, 5.781, -4.769], [-3.854, 5.781, -4.769], [-3.854, 9.634, -4.769], [3.854, 5.781, -4.769], [3.854, 9.634, -4.769], [0.0, 9.634, -4.769], [0.0, 13.488, -4.769], [1.927, 13.488, -3.406], [1.927, 1.927, -3.406], [-1.927, 1.927, -3.406], [-1.927, 5.781, -3.406], [-1.927, 9.634, -3.406], [5.781, 5.781, -3.406], [1.927, 5.781, -3.406], [1.927, 9.634, -3.406], [-5.781, 7.708, -2.044], [1.927, 3.854, -2.044], [-1.927, 3.854, -2.044], [-1.927, 7.708, -2.044], [-1.927, 11.561, -2.044], [5.781, 7.708, -2.044], [1.927, 7.708, -2.044], [1.927, 11.561, -2.044], [-3.854, 3.854, -0.681], [-3.854, 7.708, -0.681], [7.708, 7.708, -0.681], [0.0, 3.854, -0.681], [0.0, 7.708, -0.681], [0.0, 11.561, -0.681], [-3.854, 11.561, -0.681], [3.854, 7.708, -0.681], [-3.854, 5.781, 0.681], [-3.854, 9.634, 0.681], [0.0, 1.927, 0.681], [0.0, 5.781, 0.681], [0.0, 9.634, 0.681], [0.0, 13.488, 0.681], [3.854, 5.781, 0.681], [3.854, 9.634, 0.681], [-1.927, 1.927, 2.044], [-1.927, 5.781, 2.044], [-5.781, 5.781, 2.044], [-5.781, 9.634, 2.044], [1.927, 5.781, 2.044], [1.927, 9.634, 2.044], [-1.927, 9.634, 2.044], [-1.927, 13.488, 2.044], [-1.927, 3.854, 3.406], [-1.927, 7.708, 3.406], [-5.781, 7.708, 3.406], [1.927, 3.854, 3.406], [1.927, 7.708, 3.406], [1.927, 11.561, 3.406], [-1.927, 11.561, 3.406], [5.781, 7.708, 3.406], [7.708, 7.708, 4.769], [0.0, 3.854, 4.769], [3.854, 11.561, 4.769], [-3.854, 7.708, 4.769], [-3.854, 11.561, 4.769], [3.854, 7.708, 4.769], [0.0, 7.708, 4.769], [0.0, 11.561, 4.769], [0.007, 1.929, 6.161], [0.005, 5.782, 6.128], [-3.891, 5.772, 6.109], [-3.865, 9.635, 6.158], [3.846, 5.785, 6.127], [3.838, 9.638, 6.153], [0.011, 9.633, 6.155], [0.04, 13.48, 6.093], [-1.874, 13.496, 7.397], [-1.97, 5.778, 7.42], [-5.788, 5.829, 7.506], [1.925, 5.749, 7.503], [-1.919, 9.614, 7.506], [5.765, 9.633, 7.506], [1.928, 9.644, 7.536], [-5.779, 9.632, 7.564], [-1.923, 11.607, 8.777], [5.83, 7.659, 8.79], [-1.968, 7.65, 8.81], [-1.934, 3.896, 8.819], [-5.8, 7.683, 8.94], [1.926, 3.875, 8.976], [1.902, 11.62, 8.961], [1.942, 7.682, 8.991], [4.007, 6.924, 10.075], [-0.114, 6.988, 10.108], [3.942, 4.339, 10.166], [-0.072, 4.374, 10.193], [-3.832, 7.882, 10.306], [-0.059, 0.324, 10.307], [-3.734, 3.886, 10.328], [-0.191, 11.526, 10.348], [1.876, 9.773, 10.944], [-0.484, 13.561, 11.786], [4.036, 8.437, 11.923], [-3.283, 5.767, 11.944], [-0.314, 8.344, 12.072], [-3.262, 10.894, 12.193], [-0.522, 3.192, 12.256], [-0.618, 5.742, 12.877], [-3.132, 8.321, 12.909], [1.982, 3.103, 13.033], [4.504, 5.691, 12.936], [-3.093, 3.205, 13.03], [-0.598, 0.651, 12.992], [-0.722, 10.753, 13.047], [-5.694, 5.73, 13.068], [1.867, 8.103, 13.458], [1.934, 10.8, 13.739], [-0.634, 13.355, 14.024], [-5.719, 8.308, 13.936], [4.556, 8.238, 14.091], [1.933, 5.529, 14.058], [-2.877, 5.987, 14.375], [-0.946, 7.946, 14.457], [0.243, 4.026, 14.882], [-4.196, 9.776, 15.009], [-2.096, 11.982, 15.154], [-1.719, 1.998, 15.154], [3.242, 12.144, 15.208], [0.69, 14.704, 15.303], [0.62, 9.541, 15.309], [3.249, 6.879, 15.411], [0.648, 12.106, 16.172], [5.829, 6.972, 16.203], [3.255, 9.551, 16.188], [3.246, 4.411, 16.402], [0.758, 6.997, 16.384], [-1.848, 9.643, 16.431], [0.683, 1.774, 16.349], [-1.99, 4.329, 16.423], [-4.546, 6.96, 16.335], [-4.478, 9.526, 17.299], [0.668, 4.395, 17.225], [-1.901, 6.984, 16.865], [0.299, 14.292, 17.72], [5.564, 9.292, 17.567], [2.958, 11.851, 17.603], [-1.656, 12.366, 17.566], [3.642, 7.368, 17.753], [0.976, 9.849, 17.66], [-3.148, 10.879, 18.573], [2.029, 5.741, 18.519], [-0.614, 8.257, 18.477], [-5.834, 8.177, 18.534], [-0.643, 3.071, 18.555], [-3.186, 5.708, 18.473], [1.95, 3.118, 19.476], [-0.609, 5.697, 19.417], [-3.186, 8.249, 19.436], [-0.555, 0.628, 19.66], [-3.107, 3.219, 19.635], [-5.648, 5.751, 19.654], [4.467, 5.621, 19.653], [1.855, 8.182, 19.646], [-0.69, 10.739, 19.632], [-0.598, 13.391, 20.184], [4.515, 8.28, 20.19], [1.956, 10.827, 20.189], [-3.49, 10.498, 20.933], [1.666, 5.419, 20.883], [-0.91, 7.973, 20.884], [-5.451, 8.548, 20.901], [-0.322, 3.449, 20.93], [-2.902, 5.949, 20.872], [0.689, 14.673, 21.726], [5.814, 9.569, 21.748], [3.234, 12.11, 21.758], [-1.901, 12.099, 21.709], [3.234, 6.979, 21.715], [0.663, 9.536, 21.711], [5.815, 6.979, 22.621], [3.239, 9.548, 22.631], [0.648, 12.087, 22.646]]}, "structure_relaxed_in_r2scan": {"lattice_angstrom": [[7.707, 7.707, 0.0], [-7.707, 7.707, 0.0], [0.006, 6.161, 40.635]], "species": ["Sc", "Sc", "Sc", "Sc", "Sc", "Sc", "Si", "Si", "Si", "Si", "Si", "Si", "Si", "Si", "Si", "Si", "Si", "Si", "Si", "Si", "Si", "Sc", "Sc", "Sc", "Sc", "Sc", "Sc", "Sc", "Sc", "Sc", "P", "P", "P", "P", "P", "P", "P", "P", "Ga", "Ga", "Ga", "Sc", "Ga", "Ga", "Ga", "Ga", "Ga", "P", "P", "P", "P", "P", "P", "P", "P", "Ga", "Ga", "Ga", "Ga", "Ga", "Ga", "Ga", "Ga", "P", "P", "P", "P", "P", "P", "P", "P", "Ga", "Ga", "Ga", "Ga", "Ga", "Ga", "Ga", "Ga", "P", "P", "P", "P", "P", "P", "P", "P", "Ga", "Ga", "Ga", "Ga", "Ga", "Ga", "Ga", "Ga", "P", "P", "P", "P", "P", "P", "P", "P", "Ga", "Ga", "Ga", "Ga", "Ga", "Ga", "Ga", "Ga", "P", "P", "P", "P", "P", "P", "P", "P", "Ga", "Ga", "Ga", "Ga", "Ga", "Ga", "Ga", "Ga", "P", "P", "P", "P", "P", "P", "P", "P", "Ga", "Ga", "Ga", "Ga", "Ga", "Ga", "Ga", "Ga", "P", "P", "P", "P", "P", "P", "P", "P", "Ga", "Ga", "Ga", "Ga", "Ga", "Ga", "Ga", "Ga", "P", "P", "P", "P", "P", "P", "P", "P", "Ga", "Ga", "Ga", "Ga", "Ga", "Ga", "Ga", "Ga", "Sc", "P", "P", "P", "P", "P", "P", "Sc", "Sc", "Sc", "Sc", "Sc", "Sc", "Sc", "Sc", "Sc", "Si", "Si", "Si", "Si", "Si", "Si", "Si", "Si", "Si", "Si", "Si", "Si", "Si", "Si", "Si", "Sc", "Sc", "Sc", "Sc", "Sc", "Sc", "Sc", "Sc", "Sc", "Si", "Si", "Si", "Si", "Si", "Si", "Si", "Si", "Si", "Si", "Si", "Si", "Si", "Si", "Si", "Sc", "Sc", "Sc", "Sc", "Sc", "Sc", "Sc", "Sc", "Sc", "Si", "Si", "Si", "Si", "Si", "Si", "Si", "Si", "Si", "Si", "Si", "Si", "Si", "Si", "Si", "Sc", "Sc", "Sc"], "cartesian_positions_angstrom": [[3.185, 8.436, -17.76], [-4.382, 6.067, -17.758], [0.569, 11.006, -17.766], [0.752, 0.9, -17.755], [5.702, 5.857, -17.675], [-1.801, 3.473, -17.701], [0.664, 13.659, -17.134], [3.249, 11.135, -17.22], [5.83, 8.531, -17.097], [0.876, 3.545, -16.611], [-4.195, 8.791, -16.592], [-1.714, 6.157, -16.598], [0.428, 8.244, -16.581], [2.948, 5.682, -16.504], [-2.21, 10.784, -16.508], [1.958, 9.79, -15.781], [-0.604, 12.307, -15.68], [4.464, 7.246, -15.654], [-5.744, 7.262, -15.678], [-0.579, 2.049, -15.526], [-3.261, 4.706, -15.562], [4.53, 9.833, -14.63], [-0.58, 4.686, -14.547], [7.093, 7.172, -14.515], [2.003, 2.078, -14.518], [1.901, 12.382, -14.547], [-3.162, 7.333, -14.548], [4.558, 4.679, -14.374], [-0.577, 9.792, -14.49], [1.961, 7.239, -14.367], [-3.166, 9.844, -13.997], [-0.591, 7.211, -13.652], [2.044, 9.852, -13.604], [-0.647, 12.398, -13.445], [4.62, 7.289, -13.429], [-5.71, 7.208, -13.421], [1.778, 4.392, -13.264], [-2.123, 3.715, -12.689], [-3.73, 8.178, -12.012], [7.503, 7.646, -11.814], [3.912, 4.044, -11.77], [-1.988, 6.037, -11.741], [0.635, 7.671, -11.596], [0.098, 3.818, -11.574], [0.802, 11.715, -11.534], [3.202, 7.682, -11.471], [3.444, 11.642, -11.418], [0.075, 9.679, -10.393], [3.829, 5.823, -10.175], [-3.921, 9.807, -10.346], [0.062, 1.853, -10.311], [3.784, 9.623, -10.231], [0.059, 13.559, -10.219], [0.036, 5.772, -10.139], [-3.879, 5.928, -10.111], [-1.919, 9.682, -9.028], [5.796, 9.618, -8.958], [-1.902, 13.506, -8.889], [1.892, 9.643, -8.836], [1.935, 1.923, -8.888], [1.993, 5.768, -8.745], [1.886, 13.568, -8.767], [-1.945, 5.779, -8.73], [-1.917, 11.555, -7.55], [5.794, 7.725, -7.522], [-1.914, 7.784, -7.53], [-1.921, 3.804, -7.5], [1.905, 7.729, -7.459], [1.92, 11.579, -7.486], [1.924, 3.82, -7.468], [-5.767, 7.767, -7.444], [7.698, 7.719, -6.126], [-0.003, 3.844, -6.121], [-3.858, 3.846, -6.132], [-3.827, 7.722, -6.126], [-3.831, 11.553, -6.142], [3.865, 7.715, -6.138], [-0.015, 7.719, -6.12], [-0.01, 11.559, -6.139], [0.0, 1.927, -4.769], [0.0, 5.781, -4.769], [-3.854, 5.781, -4.769], [-3.854, 9.634, -4.769], [3.854, 5.781, -4.769], [3.854, 9.634, -4.769], [0.0, 9.634, -4.769], [0.0, 13.488, -4.769], [1.927, 13.488, -3.406], [1.927, 1.927, -3.406], [-1.927, 1.927, -3.406], [-1.927, 5.781, -3.406], [-1.927, 9.634, -3.406], [5.781, 5.781, -3.406], [1.927, 5.781, -3.406], [1.927, 9.634, -3.406], [-5.781, 7.708, -2.044], [1.927, 3.854, -2.044], [-1.927, 3.854, -2.044], [-1.927, 7.708, -2.044], [-1.927, 11.561, -2.044], [5.781, 7.708, -2.044], [1.927, 7.708, -2.044], [1.927, 11.561, -2.044], [-3.854, 3.854, -0.681], [-3.854, 7.708, -0.681], [7.708, 7.708, -0.681], [0.0, 3.854, -0.681], [0.0, 7.708, -0.681], [0.0, 11.561, -0.681], [-3.854, 11.561, -0.681], [3.854, 7.708, -0.681], [-3.854, 5.781, 0.681], [-3.854, 9.634, 0.681], [0.0, 1.927, 0.681], [0.0, 5.781, 0.681], [0.0, 9.634, 0.681], [0.0, 13.488, 0.681], [3.854, 5.781, 0.681], [3.854, 9.634, 0.681], [-1.927, 1.927, 2.044], [-1.927, 5.781, 2.044], [-5.781, 5.781, 2.044], [-5.781, 9.634, 2.044], [1.927, 5.781, 2.044], [1.927, 9.634, 2.044], [-1.927, 9.634, 2.044], [-1.927, 13.488, 2.044], [-1.927, 3.854, 3.406], [-1.927, 7.708, 3.406], [-5.781, 7.708, 3.406], [1.927, 3.854, 3.406], [1.927, 7.708, 3.406], [1.927, 11.561, 3.406], [-1.927, 11.561, 3.406], [5.781, 7.708, 3.406], [7.708, 7.708, 4.769], [0.0, 3.854, 4.769], [3.854, 11.561, 4.769], [-3.854, 7.708, 4.769], [-3.854, 11.561, 4.769], [3.854, 7.708, 4.769], [0.0, 7.708, 4.769], [0.0, 11.561, 4.769], [0.005, 1.932, 6.16], [-0.001, 5.782, 6.124], [-3.892, 5.776, 6.101], [-3.857, 9.637, 6.159], [3.857, 5.785, 6.125], [3.844, 9.637, 6.155], [0.012, 9.635, 6.154], [0.049, 13.483, 6.088], [-1.858, 13.502, 7.401], [-1.979, 5.789, 7.42], [-5.781, 5.838, 7.511], [1.926, 5.74, 7.489], [-1.911, 9.613, 7.516], [5.767, 9.63, 7.52], [1.928, 9.637, 7.542], [-5.778, 9.637, 7.563], [-1.907, 11.614, 8.781], [5.837, 7.658, 8.805], [-1.96, 7.652, 8.821], [-1.944, 3.904, 8.817], [-5.78, 7.696, 8.938], [1.928, 3.882, 8.967], [1.917, 11.62, 8.959], [1.936, 7.677, 8.99], [3.998, 6.912, 10.082], [-0.109, 6.95, 10.117], [3.948, 4.325, 10.174], [-0.075, 4.35, 10.194], [-3.831, 7.954, 10.32], [-0.022, 0.303, 10.311], [-3.732, 3.86, 10.349], [-0.161, 11.557, 10.346], [1.881, 9.759, 10.901], [-0.562, 13.532, 11.822], [4.051, 8.425, 11.944], [-3.269, 5.759, 11.989], [-0.342, 8.331, 12.089], [-3.291, 10.907, 12.196], [-0.514, 3.169, 12.216], [-0.628, 5.727, 12.924], [-3.128, 8.32, 12.907], [1.971, 3.096, 13.093], [4.494, 5.7, 12.998], [-3.078, 3.21, 13.042], [-0.62, 0.615, 12.984], [-0.739, 10.758, 13.034], [-5.709, 5.718, 13.105], [1.878, 8.109, 13.452], [1.935, 10.793, 13.765], [-0.635, 13.356, 14.039], [-5.72, 8.281, 13.883], [4.544, 8.242, 14.11], [1.916, 5.548, 14.063], [-2.9, 5.967, 14.332], [-0.922, 7.979, 14.414], [0.246, 4.034, 14.9], [-4.212, 9.728, 15.014], [-2.079, 11.984, 15.177], [-1.729, 1.982, 15.174], [3.235, 12.137, 15.221], [0.692, 14.713, 15.293], [0.621, 9.546, 15.314], [3.244, 6.872, 15.427], [0.645, 12.106, 16.155], [5.835, 6.974, 16.174], [3.255, 9.545, 16.172], [3.239, 4.397, 16.386], [0.736, 6.99, 16.373], [-1.846, 9.637, 16.425], [0.703, 1.776, 16.339], [-2.0, 4.33, 16.404], [-4.541, 6.963, 16.314], [-4.459, 9.523, 17.287], [0.663, 4.397, 17.207], [-1.903, 6.983, 16.919], [0.333, 14.306, 17.692], [5.56, 9.29, 17.558], [2.958, 11.863, 17.596], [-1.643, 12.371, 17.574], [3.653, 7.374, 17.768], [0.977, 9.841, 17.661], [-3.148, 10.868, 18.572], [2.027, 5.738, 18.51], [-0.614, 8.261, 18.486], [-5.816, 8.185, 18.537], [-0.649, 3.078, 18.535], [-3.19, 5.697, 18.48], [1.95, 3.108, 19.451], [-0.613, 5.691, 19.392], [-3.19, 8.249, 19.43], [-0.546, 0.631, 19.652], [-3.109, 3.21, 19.634], [-5.638, 5.76, 19.662], [4.456, 5.604, 19.659], [1.849, 8.171, 19.646], [-0.693, 10.733, 19.632], [-0.591, 13.383, 20.157], [4.513, 8.264, 20.184], [1.954, 10.826, 20.194], [-3.485, 10.502, 20.932], [1.67, 5.418, 20.861], [-0.907, 7.97, 20.874], [-5.449, 8.544, 20.904], [-0.356, 3.416, 20.89], [-2.902, 5.939, 20.866], [0.688, 14.668, 21.712], [5.799, 9.553, 21.742], [3.236, 12.101, 21.76], [-1.892, 12.097, 21.697], [3.228, 6.976, 21.702], [0.661, 9.531, 21.696], [5.815, 6.968, 22.606], [3.231, 9.536, 22.62], [0.656, 12.082, 22.643]]}}], "notes_on_the_results": {"notes": ["in cells 1 and 3 the two interfaces together are rich in the semiconductor's anions, as the search could choose among a face's endings and add atoms; a real contact with fewer to draw on could have another barrier", "in all of its cells the two crystals have mixed, so the interface isn't abrupt: the barrier there is that of the mixed layer found, and not of the contact's own crystal and face, and the interface energy includes the heat of that reaction, as far as this thin cell and short search let it go", "the search could add or remove atoms at the chemical potentials given, as if from a reservoir, and the interface energy includes what that gained; had the two crystals been their only source, with pure elements left over, the same cells would give 0.99 J/m², or less if those elements reacted in turn"]}, "run_times": ["structure search with the learned potential PET-MAD, 3 runs (167 to 257 atoms): 709 to 1,313 s each on 16 vCPUs (AMD EPYC).", "r²SCAN relaxation in our DFT code, 2 runs (167 to 174 atoms): 160 to 523 s each on 16 vCPUs (AMD EPYC).", "r²SCAN single point in our DFT code (174 atoms): 622 s on 16 vCPUs (AMD EPYC).", "r²SCAN single point in our DFT code (167 atoms): 122 s on 16 vCPUs (Intel Xeon).", "r²SCAN relaxation in our DFT code (257 atoms): 532 s on 60 vCPUs (AMD EPYC).", "r²SCAN single point in our DFT code (257 atoms): 268 s on 60 vCPUs (AMD EPYC)."]}